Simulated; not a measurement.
{"formula": "CuSO4·H2O", "space_group": "P-1", "property": "magnetic ground state among collinear orders", "method": {"name": "r²SCAN+U (U = 3 eV on Cu)", "program": "dft", "known_error": "It can choose the wrong order, or give one to a crystal that really has none, and on three antiferromagnets of divalent Cu in our tests, r²SCAN with a U made the strongest coupling 1.3 to 1.9 times the measured one. Its competing phases and elements may have used one too. Put on one zero, their energies agreed within 0.13 meV per atom in nine of ten, but about one magnetic run in fifty ended in another state."}, "notes": ["The moments are spins alone, and a site's is that within a sphere whose radius is about 0.4 of its atom's shortest bond.", "A label such as Cu1 counts that element's sites, in the structure's order.", "In our tests on ten oxides and oxychlorides of divalent Cu, the gap in r²SCAN with a U missed measured ones by 0.4 eV on average, and was from 1.0 too narrow to 0.4 too wide."], "caution": "Some of these results are doubtful; see the notes after them.", "values": {"magnetic_order": "antiferromagnetic", "kind_of_order_is_decided_in_this_method": true, "net_moment_μB_per_formula_unit": 0.0, "site_moments_μB": {"Cu1": [0.76, -0.76], "Cu2": [0.77, -0.77], "O4": [0.04, -0.04], "O5": [0.04, -0.04]}, "list_of_orders": [{"order": "the ground state's order (spins opposed in none of the Cu1–Cu2 pairs at 3.84 Å, all of the Cu1–Cu1 pairs at 5.03 Å and none at 5.17 Å)", "energy_meV_per_magnetic_atom": -1.2}, {"order": "spins opposed in none of the Cu1–Cu2 pairs at 3.84 Å, all of the Cu1–Cu1 pairs at 5.03 Å and all at 5.17 Å", "energy_meV_per_magnetic_atom": -1.1}, {"order": "spins opposed in half of the Cu1–Cu2 pairs at 3.84 Å, all of the Cu1–Cu1 pairs at 5.03 Å and none at 5.17 Å", "energy_meV_per_magnetic_atom": -0.9}, {"order": "spins opposed in all of the Cu1–Cu2 pairs at 3.84 Å, all of the Cu1–Cu1 pairs at 5.03 Å and none at 5.17 Å", "energy_meV_per_magnetic_atom": -0.7}, {"order": "parallel spins", "energy_meV_per_magnetic_atom": 0}]}, "structure": {"cell": {"a": 5.031, "b": 5.168, "c": 7.593, "alpha": 108.06, "beta": 108.15, "gamma": 92.92}, "sites": [["Cu", "1a", 0, 0, 0], ["Cu", "1h", 0.5, 0.5, 0.5], ["H", "2i", 0.0313, 0.565, 0.6931], ["H", "2i", 0.1525, 0.5859, 0.2199], ["S", "2i", 0.3965, 0.0676, 0.7504], ["O", "2i", 0.1387, 0.4328, 0.2702], ["O", "2i", 0.2639, 0.1637, 0.9022], ["O", "2i", 0.2967, 0.1864, 0.5961], ["O", "2i", 0.2882, 0.8417, 0.1544], ["O", "2i", 0.3352, 0.7596, 0.671]], "relaxed_in": "r²SCAN+U (U = 3 eV on Cu)", "starting_structure": "a measured one from the Crystallography Open Database"}, "ground_state": {"method": "r²SCAN+U", "program": "dft", "energy_above_hull_meV_per_atom": 0}, "notes_on_the_results": {"notes": ["By their coarse meshes of k-points, the list's energies can be several meV off.", "Spins are parallel out to 3.84 Å, and opposed in all of the Cu1–Cu1 pairs at 5.03 Å and in all of the Cu2–Cu2 pairs at 5.03 Å. The spins form alternating (1 0 −1) layers, 4.7 Å apart.", "This is the lowest state found from 13 collinear starts. The list's distances and energies, per Cu, are from rougher runs with fewer k-points, on the structure relaxed from parallel spins. With the full k-points, and relaxed only where that promised a gain, this state lies 1.2 meV per Cu below parallel spins. Relaxing this order promised next to no gain, so its structure is the one to which the parallel start relaxed. The list leaves out further states, from −0.9 up.", "The electrons with a U may settle in several states, and this is the lowest that a search found in this cell."]}}